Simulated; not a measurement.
{"formula": "SrZnB2O5", "space_group": "C2", "property": "electronic permittivity and Born charges", "method": {"name": "HSE06 perturbation theory, with the ions held, on the structure from r²SCAN", "program": "dft", "known_error": "In our tests of HSE06 on 19 crystals without moments, the electronic permittivity was typically 2% from the measured one, and at worst 35% too low."}, "notes": ["The indices and the reflectance, at normal incidence, hold well below the gap and above the vibrations, and the polarisability is by Clausius and Mossotti's relation. A single permittivity is a mean over directions, and the single index and the reflectance follow from the mean electronic permittivity. The principal indices are listed lowest first, and the birefringence is their spread.", "Tensors have x along a and y in the plane of a and b, and a Born tensor is that of the atom at its site's listed position, with a row for each direction of the field. An element's sites are numbered in the structure's order.", "The structure's stability wasn't tested in HSE06.", "The remaining notes are on the crystal's structure and ground state.", "The gap in r²SCAN is typically 20 to 30% too narrow, by our tests."], "structure": {"cell": {"a": 6.214, "b": 9.062, "c": 3.816, "beta": 98.05}, "sites": [["Sr", "2a", 0, 0, 0], ["Zn", "2b", 0, 0.4157, 0.5], ["B", "4c", 0.1789, 0.7046, 0.3702], ["O", "2b", 0, 0.7716, 0.5], ["O", "4c", 0.1991, 0.2922, 0.8123], ["O", "4c", 0.226, 0.5591, 0.4235]], "relaxed_in": "r²SCAN", "starting_structure": "a calculated one, made by putting other elements into a structure from the Materials Project or the Crystallography Open Database and relaxing it with the learned potential PET-OMat"}, "values": {"electronic_permittivity": 2.78, "refractive_index": 1.67, "principal_refractive_indices": [1.596, 1.695, 1.706], "birefringence": 0.11, "reflectance_below_the_gap": 0.062, "electronic_polarisability_Å3_per_formula_unit": 9.45, "electronic_permittivity_tensor": [[2.86, 0, -0.07], [0, 2.91, 0], [-0.07, 0, 2.56]], "born_charges_e": [{"site": "Sr", "mean": 2.49, "tensor": [[2.47, 0, -0.02], [0, 2.43, 0], [0.02, 0, 2.55]]}, {"site": "Zn", "mean": 2.06, "tensor": [[2.27, 0, 0.33], [0, 2.37, 0], [0.12, 0, 1.53]]}, {"site": "B", "mean": 2.06, "tensor": [[2.33, -0.13, -0.91], [-0.08, 2.71, -0.56], [-0.69, -0.33, 1.15]]}, {"site": "O1", "mean": -1.68, "tensor": [[-2.45, 0, 0.88], [0, -1.44, 0], [0.67, 0, -1.16]]}, {"site": "O2", "mean": -1.74, "tensor": [[-1.86, 0.41, 0.19], [0.45, -1.98, -0.25], [0.12, -0.16, -1.38]]}, {"site": "O3", "mean": -1.75, "tensor": [[-1.62, 0.07, 0.12], [0.11, -2.41, 0.32], [0.16, 0.21, -1.23]]}]}, "ground_state": {"method": "r²SCAN", "program": "dft", "energy_above_hull_meV_per_atom": 23, "magnetic_order": "none"}, "run_times": {"this_property": ["HSE06 single point (9 atoms, 24 k-points): 14 s on 16 vCPUs (Intel Xeon).", "HSE06 DFPT permittivity and Born charges with their ground state (9 atoms, 24 k-points, further k-points of its own for the field's response): 38 s on 16 vCPUs (Intel Xeon).", "Together these used 14 vCPU-minutes."]}}